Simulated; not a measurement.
{"formula": "PtTe2Br", "space_group": "C2/m", "property": "band gap", "method": {"name": "HSE06, without phonons or spin–orbit coupling, but for the values that name the coupling", "program": "dft", "known_error": "In our tests on nine compounds of Pd, Pt or Ir without moments, none an oxide, fluoride or chloride, HSE06 missed the measured gap by 0.3 eV on average, either way."}, "notes": ["HSE06's band edges were sought on its k-mesh, at points where the ground state's bands lie at or near their edges, and where its own levels pointed to a narrower gap. So a place that symmetry doesn't fix is usually taken from those bands, and is only rough.", "The change that spin–orbit coupling makes to the gap is from HSE06 made self-consistent with it.", "Coordinates of k are in the reciprocal axes of the conventional cell."], "caution": "Some of these results are doubtful; see the notes after them.", "structure": {"cell": {"a": 13.501, "b": 4, "c": 9.637, "beta": 122.05}, "sites": [["Pt", "4i", 0.1237, 0, 0.3149], ["Te", "4i", 0.3539, 0, 0.4854], ["Te", "4i", 0.3815, 0, 0.8778], ["Br", "4i", 0.0976, 0, 0.803]], "relaxed_in": "r²SCAN+rVV10", "starting_structure": "a calculated one from the Alexandria database"}, "values": {"band_gap_eV": 0.17, "gap_type": "indirect", "valence_top_at": "near k = (0.16, 0, 0.18)", "conduction_bottom_at": "zone-boundary point k = (1, 0, 0)", "least_direct_gap_eV": 0.31, "least_direct_gap_at": "zone-boundary point k = (1, 0, 0)", "band_gap_with_spin_orbit_eV": 0.09, "least_direct_gap_with_spin_orbit_eV": 0.14}, "ground_state": {"method": "r²SCAN+rVV10", "program": "dft", "energy_above_hull_meV_per_atom": 7, "band_gap_eV": 0.0, "band_gap_with_spin_orbit_eV": 0.0, "magnetic_order": "none"}, "notes_on_the_results": {"notes": ["In so narrow a gap the coupling may have inverted the bands, which this calculation doesn't check.", "The remaining notes are on the crystal's structure and ground state.", "Learned potentials relaxed some other structures of this formula and put them higher, and DFT didn't calculate them, so one may still be lower.", "The ground state's bands, in r²SCAN+rVV10, touch or overlap only slightly, and that functional can close a real gap."]}, "run_times": {"this_property": ["HSE06 single point with band energies, 9 runs (8 atoms): from 11 s (36 k-points, bands at 5 k-points) to 48 s (54 k-points, bands at 7 k-points) on 16 vCPUs, summing to 4.6 min.", "HSE06 single point, 3 runs (8 atoms): from 17 s (54 k-points) to 35 s (81 k-points) on 16 vCPUs (Intel Xeon), summing to 70 s.", "HSE06+SOC single point with band energies, 3 runs (8 atoms, 54 k-points): from 1.7 min (bands at 5 k-points) to 1.9 min (bands at 2 k-points) on 32 vCPUs (Intel Xeon), summing to 5.4 min.", "Together these used 4.4 vCPU-hours."]}}